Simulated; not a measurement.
{"fragment": "Al(CH3)2Cl", "formula": "AlC2H6Cl", "face": "θ-CuAl₂(001)", "about": "Part of a network of reactions for the thermal atomic layer deposition of CuAl2 on itself. The slab was cut from the crystal at rev-vdW-DF2's lattice (a = 6.044, c = 4.870 Å), and is 7.1 Å thick, with its lowest 55% of atoms held and Al outermost. In rev-vdW-DF2 it had the lowest surface energy of 29 endings of 9 low-index faces that aren't polar, each in its smallest cell, at chemical potentials midway between those of the film's equilibria with its two neighbouring solids. In rev-vdW-DF2's tests of this slab with Cl, CO and an adatom, a finer k-mesh than the energies' moved an energy of adsorption by up to 0.07 eV (5.8%), a wider cell (where the site was the same) by 0.02 eV (1.8%), and more held layers by 0.10 eV (8.0%), where the percentages are of those energies' mean size. The film is taken to be this form of the crystal, though it may grow in another, or be amorphous.", "method": "Plane-wave PAW DFT. rev-vdW-DF2 made the structures and vibrations, from starts that learned potentials proposed, and r²SCAN+rVV10, optB88-vdW and RPBE are single points on those structures. optB88-vdW is close kin to rev-vdW-DF2, so their agreement shows little, and RPBE has no dispersion, so it binds large fragments too weakly. A star marks what is adsorbed. Each fragment is alone in its cell on a clean face, where a film that grows is crowded and rough. Energies are electronic, with no zero-point energy unless they say so. The slab is Al64Cu24, with its lowest 48 atoms held, in a cell of 1.46 nm² by 25 Å, with a dipole correction. Its k-mesh is 3×3 for structures and 3×3 for energies, which are extrapolated from a Gaussian smearing of 0.2 eV. Each energy had a search for lower electronic states. rev-vdW-DF2's also tested for a magnet, and the other methods have spin only where it found one. Free molecules and solids were relaxed in rev-vdW-DF2 too, in cells and meshes of their own, and each method has one cutoff for them and the slab. Atoms count as bonded within 1.22 times the sum of their covalent radii plus 0.1 Å, and hollows of different stacking aren't told apart. Wavenumbers are with the slab held still, so by the reduced mass the stretch of a bond to one of its atoms is too low, by up to about half where that atom is much the lighter.", "search": "The learned potential PET-MAD relaxed 112 starts, which were made by bringing the free molecule down onto the face, and as that could put its centre on the slab, 48 more that were docked. It then tried 64 changes to the lowest. Another learned potential relaxed 144 more starts. DFT relaxed 5 of the proposed structures.", "known_errors": ["Against 9 binding energies of H, O and small molecules on Ru, Rh and Ir, derived from measurements, the mean absolute error was 0.33 eV (29% of the mean size) in rev-vdW-DF2, 0.49 (43%) in r²SCAN+rVV10, 0.33 (29%) in optB88-vdW and 0.29 (25%) in RPBE. In rev-vdW-DF2, all of them were too strong. RPBE's error is mostly that of NH₃ and two alkanes, which it binds too weakly or not at all. In rev-vdW-DF2, 7 differences between them of over 0.2 eV (0.61 on average) were 25% off, and 100% had the right sign. So rev-vdW-DF2 missed our pass mark (0.2 eV and 25%, with differences under 50% off and 85% right in sign). Trends between faces are barely tested. No measured case had a halogen, a precursor or a large ligand, or was on Mo or a compound.", "In all 26 whole reactions that were checked against tabulated enthalpies (of metal halides, carbonyls and RuO₄), all four methods put the way from the gaseous precursor to the film too far uphill, by a mean 1.6 to 1.9 eV a molecule (47% to 57% of the mean size). Their spread doesn't show this error, and how it's shared among the steps is unknown.", "A random 75 early fragments were searched again, about three times as hard and from another seed. In rev-vdW-DF2 that found a state over 0.1 eV lower (3% of a mean formation energy) in 6 of them, by at most 0.8 eV. The larger ones among them had had about 50 to 65 starts on PET-MAD, where later ones have 112."], "adsorption_energy_eV": {"reaction": "Al(CH3)2Cl(g) → Al(CH3)2Cl*", "rev-vdW-DF2": -1.33, "r²SCAN+rVV10": -1.44, "optB88-vdW": -1.39, "RPBE": -0.57, "range": "0.87 eV, 74% of their mean size (0.11 eV without RPBE)", "signs": "agree"}, "formation_energy_eV": {"reaction": "Al(solid) + 2 CH4(g) + HCl(g) → Al(CH3)2Cl* + 1.5 H2(g)", "rev-vdW-DF2": -1.18, "r²SCAN+rVV10": -1.22, "optB88-vdW": -1.46, "RPBE": -0.32, "range": "1.14 eV, 109% of their mean size (0.28 eV without RPBE)", "signs": "agree"}, "desorption": {"about": "Whole, by detailed balance with an ideal gas, assuming that every collision sticks with no barrier, on 15 sites a nm². It may react sooner. The adsorbate's atoms vibrate harmonically on a rigid slab, with imaginary modes and those under 50 cm⁻¹ raised to that, which understates the entropy of what is loosely bound.", "°C": [200, 300, 400], "rev-vdW-DF2_zero_point_change_on_adsorbing_eV": 0.01, "free_energy_of_adsorption_at_10_Pa_eV": {"rev-vdW-DF2": [-0.02, 0.24, 0.5], "r²SCAN+rVV10": [-0.14, 0.12, 0.38], "optB88-vdW": [-0.08, 0.18, 0.44], "RPBE": [0.74, 1.0, 1.26]}, "log10_rate_constant_per_s": {"rev-vdW-DF2": [3.7, 6.0, 7.6], "r²SCAN+rVV10": [2.5, 5.0, 6.7], "optB88-vdW": [3.1, 5.5, 7.1], "RPBE": [11.8, 12.7, 13.2], "range": [9.3, 7.7, 6.5], "range_without_RPBE": [1.2, 1.0, 0.9]}}, "in_rev-vdW-DF2": {"bonded": "Al to 2 Al; Cl to 1 Al", "bonds_to_the_slab_Å": {"Al1–Al(s)": [2.82, 2.82], "Cl10–Al(s)": [2.39]}, "own_bonds_Å": {"Al1–C2": 1.98, "Al1–C6": 1.98, "Al1–Cl10": 2.33}, "bader_charge_e": -0.42, "bader_charges_e": {"Al1": 1.91, "C2": -0.71, "C6": -0.71, "Cl10": -0.88}, "work_function_eV": {"clean": 4.06, "with_it": 4.18}, "largest_move_of_a_slab_atom_Å": 0.23, "wavenumbers_cm-1": "44 59 61 77 114 123 129 135 139 171 212 297 543 571 605 652 658 708 1164 1168 1386 1390 1392 1402 2912 2915 2986 2987 3004 3005", "poses_and_their_eV_above_it_on_the_structures_mesh": [["Al to 2 Al; Cl to 1 Al", 0.0], ["Al to 2 Al; Cl to 1 Al", 0.08], ["Al to 3 Al and 1 Cu; C to 1 Al; Cl to 1 Al", 0.23]], "structure_Å": "Al1 0.00 0.00 2.41; C2 0.76 -1.64 3.21; H3 1.77 -1.90 2.86; H4 0.11 -2.51 3.04; H5 0.82 -1.48 4.30; C6 -1.64 0.77 3.21; H7 -1.90 1.78 2.85; H8 -1.49 0.83 4.30; H9 -2.51 0.12 3.03; Cl10 1.64 1.64 2.55; Al(s) 0.89 -1.01 -0.07; Al(s) -1.01 0.89 -0.07; Al(s) 2.01 2.00 0.22"}, "run_times": ["a search for a fragment's poses with the learned potential PET-MAD (98 atoms): 1,244 s on 16 vCPUs (AMD EPYC).", "relaxations with a learned potential, and not DFT (98 atoms): 29 s on one shared H100.", "rev-vdW-DF2 relaxation of a slab, 6 runs (88 to 98 atoms): 45 to 664 s each on 16 vCPUs (AMD EPYC, Intel Xeon).", "rev-vdW-DF2 single point on a slab, with a search for lower electronic states, 3 runs (88 to 98 atoms): 29 to 382 s each on 16 vCPUs (AMD EPYC).", "r²SCAN+rVV10 single point on a slab, with a search for lower electronic states, 2 runs (88 to 98 atoms): 112 to 209 s each on 16 vCPUs (AMD EPYC).", "optB88-vdW single point on a slab, with a search for lower electronic states, 2 runs (88 to 98 atoms): 32 to 60 s each on 16 vCPUs (AMD EPYC).", "RPBE single point on a slab, with a search for lower electronic states, 2 runs (88 to 98 atoms): 34 to 56 s each on 16 vCPUs (AMD EPYC).", "rev-vdW-DF2 force constants of an adsorbate by finite differences in the DFT code, 2 runs (98 atoms): 844 to 937 s each on 16 vCPUs (AMD EPYC)."]}